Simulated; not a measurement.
{"subject": "Diffusion of one W adatom on Cu(111) with Ag in a quarter of its top layer", "series": ["Adatoms on Cu(111) with Ag in a quarter of its top layer, in which the adatom changes", "W adatoms on Cu(111), with a solute in a quarter of its top layer, in which the solute changes"], "substrate": "The cell has Ag₄Cu₆₀ and one adatom, in 10.07 × 10.07 Å at 60°, and is 21.7 Å high. It was cut from the fcc crystal (a = 3.561 Å in r²SCAN+rVV10), with close-packed rows along x, and its lowest 32 atoms are held. The added element's arrangement is a chosen model, p(2×2), and wasn't compared with others, such as mixed, clustered or misfitted ones. The clean slab was relaxed in each semilocal method, also from one random shake, which found nothing lower by over 0.02 eV. No other reconstruction was tried, whatever the real face does.", "method": {"r²SCAN+rVV10": "Plane-wave PAW in the DFT code, with a cutoff of 450 eV (the middle of a smooth one), 3 × 3 k-points centred on Γ, Gaussian smearing of 0.15 eV extrapolated to zero, and a dipole correction. Spin is collinear, with a free moment. Each site and saddle is converged to 0.03 eV/Å on DFT's own forces, and each saddle's DFT curvature along its path is negative or nearly zero, unless a doubt says otherwise. Forces had an SCF tolerance of 1e-6 eV an atom, which is looser than the default. Each energy had the default, and the program's search for lower electronic states.", "PBEsol": "Converged in the same way at its own lattice constant (+0.1%), with a cutoff of 420 eV. Its points began at r²SCAN+rVV10's, and it had no search of its own for other sites or paths.", "RPBE": "Converged in the same way at its own lattice constant (+3.2%), with a cutoff of 420 eV. Its points began at r²SCAN+rVV10's, and it had no search of its own for other sites or paths.", "search": "The learned potential PET-MAD-S v1.6.0 and then PET-OMat-S v1.0.0, corrected to this case's 40 r²SCAN+rVV10 points, proposed the structures. From 10 unlike places it found 2 sites and traced 1 path between sites, and 5 exchanges with one surface atom, of which DFT followed the lowest if it came within about 0.6 eV of the hops. Every energy here is DFT's, but which sites a saddle joins, and the stability of each point in other directions, rest on that corrected potential.", "left_out": "The energies have no zero-point or thermal part, and no spin–orbit coupling. The cell is neutral, and the surface has no defects but those named."}, "known_errors": ["No measurement on a strained, capped, alloyed or partly covered metal was compared. Against 87 measured barriers on flat faces, mostly of metals, r²SCAN+rVV10's median error is 26% (0.08 eV), more often too high than too low, which misses our mark of 20%. Between cases that share an adatom or a substrate and differ by over 0.1 eV, it has the right order in 169 of 186 pairs, with a mean error of 47% of the mean difference. The measurements have errors too, and those of different laboratories sometimes differ severalfold. On the 67 that all three have, the median errors are 25% in r²SCAN+rVV10, 26% in PBEsol and 19% in RPBE.", "Against 26 measured adsorption energies of metal atoms, nearly all on metals, r²SCAN+rVV10's median error is 26% (0.53 eV; always guessing the measured median gives 15%), and it binds too strongly in 21. That misses our mark of 10%.", "A harder search from other starts, begun on another potential, was made for 24 random cases of this sort. It changed none of 31 barriers by over 0.03 eV, and 2 more had a value in only one of the searches. Rearranged structures are only met by chance, and it met one over 0.1 eV below the usual search's lowest in 1 of those cases. In one its lowest site was 1.6 eV (20%) higher.", "In 15 random cases on flat metals, two more layers with a finer k-mesh and more vacuum changed barriers by a mean of 0.01 eV (2% of their mean size) and at most 0.03 eV, and adsorption energies by a mean of 0.04 eV (1% or less of their mean size) and at most 0.14 eV. In 1 case the larger cell gave no barrier. In one more the two cells' lowest sites were unlike structures, 2.8 eV apart.", "In 11 random cases on flat metals, a wider cell changed barriers by a mean of 0.01 eV (3% of their mean size) and at most 0.07 eV, and adsorption energies by a mean of 0.04 eV (1% of their mean size) and at most 0.11 eV. In one more the two cells' lowest sites were unlike structures, 1.1 eV apart."], "meanings": "An adsorption energy is from the clean slab and the free atom, and is negative where the atom binds. A barrier for hopping is the highest saddle on the lowest route that was found from the adatom's lowest site to a copy of it, less that site's energy. A structure counts as rearranged, and not as a site, if an atom of the slab has left its place, or if the adatom lies over 2 Å below where it would touch the slab from above (by covalent radii). In an exchange the adatom takes a surface atom's place, and that atom becomes the adatom. Its barrier also counts from the lowest site.", "energies_eV": {"barrier for hopping, in the easiest direction": {"r²SCAN+rVV10": 0.49, "PBEsol": 0.509, "RPBE": 0.468}, "barrier for exchange with a surface atom": {"r²SCAN+rVV10": 0.839, "PBEsol": 0.776, "RPBE": 0.659}, "adsorption energy": {"r²SCAN+rVV10": -3.395, "PBEsol": -3.824, "RPBE": -2.826}, "energy after an exchange, from the adatom's lowest site": {"r²SCAN+rVV10": -1.421}}, "agreement_between_methods": ["The barrier for hopping spans 0.041 eV among these 3 methods, or 8% of their mean size.", "The adsorption energy spans 0.998 eV among these 3 methods, or 30% of their mean size.", "Of the easiest hop and exchange, the easiest hop is lower in r²SCAN+rVV10, PBEsol and RPBE.", "They agree on the sign of each energy that more than one of them gives."], "rates_per_second": {"about": "At 25, 100, 250 and 400 °C, for crossing one copy of that saddle from the site that its barrier counts from, by transition-state theory with no tunnelling or recrossing. Every method takes r²SCAN+rVV10's prefactors, which treat the adatom alone, on a held slab, as a quantum harmonic oscillator. The prefactors haven't been checked against measurements, and an error of 0.1 eV in a barrier changes a rate 49-fold at 25 °C and 5.6-fold at 400 °C.", "hopping, in the easiest direction": {"prefactor": "1.9e12, 1.9e12, 1.9e12, 1.9e12 (from vibrations of 1.8, 1.8 and 3.5 THz at the site, and 1.6 and 3.6 THz across the saddle)", "r²SCAN+rVV10": "9.8e3, 4.5e5, 3.6e7, 4.0e8", "PBEsol": "4.7e3, 2.5e5, 2.4e7, 2.9e8", "RPBE": "2.3e4, 9.0e5, 5.8e7, 5.9e8", "fastest_over_slowest": "4.9, 3.6, 2.5, 2"}, "exchange with a surface atom": {"prefactor": "1.9e12, 1.9e12, 1.9e12, 1.9e12 (assumed to be that for hopping in the easiest direction, so these rates may be tenfold off or more)", "r²SCAN+rVV10": "1.2e-2, 8.8e0, 1.6e4, 9.8e5", "PBEsol": "1.4e-1, 6.2e1, 6.3e4, 2.9e6", "RPBE": "1.4e1, 2.4e3, 8.4e5, 2.2e7", "fastest_over_slowest": "1.1e3, 2.7e2, 54, 22"}}, "routes_in_r²SCAN+rVV10": {"barrier for hopping, in the easiest direction": "Routes of this height span the whole plane. On the corrected potential one of them has 2 moves, of 2.9 and 2.9 Å, and advances by (-2.5, -4.4) Å.", "barrier for exchange with a surface atom": "On the corrected potential the Cu atom that is pushed out ends 2.9 Å from where the adatom was."}, "sites_and_saddles_in_r²SCAN+rVV10": {"lowest site": {"place": "an fcc hollow (above no atom of the second layer)", "nearest_neighbours_A": "3 Cu at 2.51", "height_over_the_clean_slab's_outermost_atom_A": 1.56, "most_displaced_atom_of_the_slab": "Ag, by 0.20 Å", "adatom's_Bader_charge_e": 0.27, "adatom's_Hirshfeld_moment_muB": 3.64, "cell's_moment_muB": 4.74, "change_in_the_work_function_eV": -0.56, "atoms_around_the_adatom_A": "W 0.00 0.00 0.00; Cu -1.30 -0.75 -2.01; Cu 1.30 -0.75 -2.01; Cu 0.00 1.51 -2.01; Ag 0.00 -2.87 -1.37; Ag -2.49 1.44 -1.36; Ag 2.49 1.44 -1.36"}, "saddle of the hop": {"energy_over_the_lowest_site_eV": 0.49, "place": "the site atop an atom", "nearest_neighbours_A": "1 Cu at 2.36, 2 Ag at 2.91", "height_over_the_clean_slab's_outermost_atom_A": 1.63, "most_displaced_atom_of_the_slab": "Cu, by 0.32 Å", "adatom's_Bader_charge_e": 0.29, "adatom's_Hirshfeld_moment_muB": 3.9, "cell's_moment_muB": 4.74, "change_in_the_work_function_eV": -0.51, "adatom's_rough_share_of_the_motion_along_the_path": 0.94, "atoms_around_the_adatom_A": "W 0.00 0.00 0.00; Cu 0.00 0.00 -2.35; Ag 2.51 0.01 -1.46; Ag -2.52 0.01 -1.45; Cu 1.25 -2.13 -1.96; Cu -1.26 -2.13 -1.96; Cu 1.24 2.15 -1.96; Cu -1.25 2.15 -1.96"}, "saddle of the exchange": {"energy_over_the_lowest_site_eV": 0.839, "nearest_neighbours_A": "1 Cu at 2.44, 2 Cu at 2.47", "height_over_the_clean_slab's_outermost_atom_A": 1.49, "most_displaced_atom_of_the_slab": "Cu, by 1.45 Å, with its neighbours 2 Cu at 2.35, 1 W at 2.44, 2 Ag at 2.60 Å", "adatom's_Bader_charge_e": 0.34, "adatom's_Hirshfeld_moment_muB": 3.33, "cell's_moment_muB": 4.38, "change_in_the_work_function_eV": -0.42, "adatom's_rough_share_of_the_motion_along_the_path": 0.14, "atoms_around_the_adatom_A": "W 0.00 0.00 0.00; Cu -2.03 -1.17 -0.68; Cu -0.04 1.46 -1.99; Cu 1.24 -0.76 -1.99; Ag 2.44 1.41 -1.30; Ag -2.52 1.27 -1.43; Ag -0.16 -2.82 -1.43; Cu 1.17 0.67 -3.96; Cu -1.36 0.65 -3.90; Cu -0.12 -1.51 -3.90"}, "end of the exchange": {"energy_over_the_lowest_site_eV": -1.421, "place": "in the place of the atom that it pushed out", "nearest_neighbours_A": "1 Cu at 2.44, 5 Cu at 2.50, 2 Cu at 2.58, 2 Ag at 2.71", "height_over_the_clean_slab's_outermost_atom_A": -0.43, "most_displaced_atom_of_the_slab": "Cu, by 2.40 Å, with its neighbours 2 Cu at 2.41, 1 W at 2.44 Å", "adatom's_Bader_charge_e": 0.6, "adatom's_Hirshfeld_moment_muB": 0.0, "change_in_the_work_function_eV": -0.35, "atoms_around_the_adatom_A": "W 0.00 0.00 0.00; Cu -1.30 -0.75 1.93; Cu 2.50 -0.08 0.07; Cu 1.18 2.20 0.07; Cu 1.25 -0.78 -2.02; Cu -0.05 1.48 -2.02; Cu -1.30 -0.75 -2.00; Cu -2.58 0.04 0.05; Cu -1.26 -2.26 0.05; Ag 1.22 -2.24 0.93; Ag -1.33 2.18 0.92; Cu 2.48 1.43 -1.95; Cu -0.01 -2.92 -1.98; Cu -2.53 1.45 -1.98"}, "other site 1": {"energy_over_the_lowest_site_eV": 0.006, "place": "an hcp hollow (above an atom of the second layer)", "nearest_neighbours_A": "3 Cu at 2.51", "height_over_the_clean_slab's_outermost_atom_A": 1.55, "most_displaced_atom_of_the_slab": "Ag, by 0.21 Å", "adatom's_Bader_charge_e": 0.28, "adatom's_Hirshfeld_moment_muB": 3.62, "cell's_moment_muB": 4.67, "change_in_the_work_function_eV": -0.56, "atoms_around_the_adatom_A": "W 0.00 0.00 0.00; Cu 0.00 -1.51 -2.01; Cu -1.31 0.76 -2.01; Cu 1.31 0.76 -2.01; Ag -2.49 -1.43 -1.34; Ag 2.49 -1.43 -1.34; Ag 0.00 2.88 -1.34; Cu 0.00 0.00 -4.01"}}, "clean_surface": {"work_function_eV": {"r²SCAN+rVV10": 4.86, "PBEsol": 4.89, "RPBE": 4.55}, "top_layer's_d_band_centre_from_the_Fermi_level_eV": {"r²SCAN+rVV10": {"Ag": -4.68, "Cu": -2.69}}}, "free_atom": {"moment_muB": {"r²SCAN+rVV10": 6.0, "PBEsol": 6.0, "RPBE": 6.0}, "note": "Each is that method's lowest state, while the real atom has 4 unpaired electrons (by ASE's table)."}, "run_times": ["r²SCAN+rVV10 relaxation of a bulk metal in the DFT code (1 atoms): 8 s on 8 vCPUs (AMD EPYC).", "r²SCAN+rVV10 relaxation of a clean slab (64 atoms): 363 s on 16 vCPUs (AMD EPYC).", "search for sites and paths on the learned potential PET-MAD-S v1.6.0 (65 atoms): 485 s on 8 vCPUs (AMD EPYC).", "r²SCAN+rVV10 single points that steer the search in the DFT code, 7 runs (65 atoms): 76 to 363 s each on 16 vCPUs (AMD EPYC, AMD EPYC 9755, Intel Xeon).", "search for sites and paths on the learned potential PET-OMat-S v1.0.0, corrected to the DFT points so far, 6 runs (65 atoms): 201 to 423 s each on 8 vCPUs (AMD EPYC, Intel Xeon).", "r²SCAN+rVV10 points that settle a minimum, and its search for lower states, in the DFT code, 4 runs (65 atoms): 342 to 644 s each on 16 vCPUs (AMD EPYC, Intel Xeon).", "r²SCAN+rVV10 points that settle a saddle, and its search for lower states, in the DFT code, 5 runs (65 atoms): 577 to 1,064 s each on 16 vCPUs (AMD EPYC, Intel Xeon).", "r²SCAN+rVV10 single point of a clean slab, with the search for lower states, in the DFT code (64 atoms): 351 s on 16 vCPUs (AMD EPYC).", "r²SCAN+rVV10 states of a free atom in the DFT code (1 atoms): 31 s on 8 vCPUs (AMD EPYC).", "r²SCAN+rVV10 single points for the adatom's vibrations in the DFT code, 2 runs (65 atoms): 348 to 401 s each on 16 vCPUs (AMD EPYC).", "PBEsol relaxation of a bulk metal in the DFT code (1 atoms): 7 s on 8 vCPUs (AMD EPYC).", "PBEsol relaxation of a clean slab, 2 runs (64 atoms): 40 to 291 s each on 16 vCPUs (AMD EPYC).", "PBEsol single point of a clean slab, with the search for lower states, in the DFT code (64 atoms): 227 s on 16 vCPUs (AMD EPYC).", "PBEsol states of a free atom in the DFT code (1 atoms): 13 s on 8 vCPUs (AMD EPYC).", "PBEsol points that settle a minimum, and its search for lower states, in the DFT code, 2 runs (65 atoms): 321 to 333 s each on 16 vCPUs (Intel Xeon).", "PBEsol points that settle a saddle, and its search for lower states, in the DFT code, 2 runs (65 atoms): 414 to 1,102 s each on 16 vCPUs (Intel Xeon).", "RPBE relaxation of a bulk metal in the DFT code (1 atoms): 6 s on 8 vCPUs (AMD EPYC).", "RPBE relaxation of a clean slab, 2 runs (64 atoms): 32 to 287 s each on 16 vCPUs (AMD EPYC).", "RPBE single point of a clean slab, with the search for lower states, in the DFT code (64 atoms): 272 s on 16 vCPUs (AMD EPYC).", "RPBE states of a free atom in the DFT code (1 atoms): 13 s on 8 vCPUs (AMD EPYC).", "RPBE points that settle a minimum, and its search for lower states, in the DFT code, 2 runs (65 atoms): 255 to 314 s each on 16 vCPUs (Intel Xeon).", "RPBE points that settle a saddle, and its search for lower states, in the DFT code, 2 runs (65 atoms): 565 to 569 s each on 16 vCPUs (Intel Xeon).", "r²SCAN+rVV10 points that settle a minimum, and its search for lower states, in the DFT code (65 atoms): 47 s on one H100.", "PBEsol points that settle a saddle, and its search for lower states, in the DFT code, 2 runs (65 atoms): 31 to 58 s each on one H100.", "RPBE points that settle a saddle, and its search for lower states, in the DFT code, 2 runs (65 atoms): 35 to 37 s each on one H100."]}